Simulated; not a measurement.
{"formula": "MgZnSe2", "space_group": "Pna2_1", "property": "Seebeck coefficient against doping and temperature", "of": {"carriers": "holes"}, "method": {"name": "Boltzmann equation at a constant relaxation time, on HSE06's bands with spin–orbit coupling, as our own script fitted them to its levels and r²SCAN's", "program": "The DFT code and BoltzTraP2 26.3.1", "known_error": "In our only tests with gaps over 1 eV in r²SCAN, on three oxides and TiCoSb, whose gaps reach 2.2 eV, it fell short of all 14 measured coefficients, typically by a third. Our checks add no k-points between the lines that a note describes, so a value can occasionally be off by several times what they show, above all where many bands cross near an edge, as in a supercell."}, "notes": ["Each mass is that of one parabolic band with as many holes and the same conductivity or Seebeck coefficient.", "The values without an axis are for grains of all orientations side by side.", "While one sign of carrier conducts, the coefficient depends on how the relaxation time changes with energy, and not on its length. The second set of values has scattering in proportion to the density of states, which in doped crystals missed measurements by more, nearly always falling short, and sometimes had the wrong sign.", "The highest power factor is sought among the dopings of 10¹⁷ to 10²¹ per cm³ that give the coefficient the carriers' own sign, and leave the Fermi level within 0.5 eV of the gap.", "Doping only moves the Fermi level in the static crystal's bands, which is crude at 10²¹ per cm³. Phonon drag and polarons are left out, and whether the crystal can be so doped or so heated isn't calculated.", "The remaining notes are on the crystal's structure and ground state.", "The gap in r²SCAN+rVV10 is typically 20 to 30% too narrow, by our tests."], "structure": {"cell": {"a": 7.081, "b": 8.201, "c": 6.677}, "sites": [["Mg", "4a", 0.0867, 0.1235, 0], ["Zn", "4a", 0.0802, 0.6258, 0.0021], ["Se", "4a", 0.0743, 0.6182, 0.3691], ["Se", "4a", 0.0912, 0.1324, 0.3847]], "relaxed_in": "r²SCAN+rVV10", "starting_structure": "a calculated one from the Alexandria database"}, "values": {"net_doping_per_cm3": [1e+18, 1e+19, 1e+20, 1e+21], "seebeck_coefficient_microvolt_per_K": {"300 K": [546, 350, 165, 47], "600 K": [637, 439, 246, 92], "900 K": [693, 495, 300, 130]}, "seebeck_coefficient_with_scattering_by_density_of_states_microvolt_per_K": {"300 K": [494, 299, 125, 20], "600 K": [584, 386, 196, 46], "900 K": [634, 436, 241, 72]}, "seebeck_coefficient_by_axis_microvolt_per_K": {"a": {"300 K": [542, 346, 164, 48], "600 K": [637, 439, 246, 94], "900 K": [694, 496, 301, 130]}, "b": {"300 K": [null, null, 166, 47], "600 K": [637, 439, 246, 89], "900 K": [692, 494, 298, 126]}, "c": {"300 K": [551, 353, 166, 46], "600 K": [638, 440, 246, 92], "900 K": [694, 496, 301, 133]}}, "conductivity_over_relaxation_time_1e18_per_ohm_m_s": {"300 K": [0.025, 0.25, 2.5, 22], "600 K": [0.024, 0.24, 2.4, 21], "900 K": [0.023, 0.23, 2.2, 20]}, "conductivity_over_relaxation_time_by_axis_1e18_per_ohm_m_s": {"a": {"300 K": [0.026, 0.25, 2.5, 22], "600 K": [0.024, 0.24, 2.4, 21], "900 K": [0.022, 0.22, 2.2, 20]}, "b": {"300 K": [null, null, 2.3, 21], "600 K": [0.023, 0.23, 2.2, 20], "900 K": [0.021, 0.21, 2.1, 19]}, "c": {"300 K": [0.026, 0.27, 2.7, 23], "600 K": [0.026, 0.26, 2.5, 22], "900 K": [0.024, 0.24, 2.4, 22]}}, "fermi_level_below_the_valence_band_top_eV": {"300 K": [-0.1, -0.03, 0.04, 0.23], "600 K": [-0.25, -0.13, 0.0, 0.21], "900 K": [-0.43, -0.25, -0.06, 0.19]}, "conductivity_mass_in_electron_masses": {"300 K": [1.1, 1.1, 1.1, 1.3], "600 K": [1.2, 1.2, 1.2, 1.3], "900 K": [1.2, 1.2, 1.3, 1.4]}, "seebeck_mass_in_electron_masses": {"300 K": [1.5, 1.5, 1.5, 1.6], "600 K": [1.5, 1.5, 1.5, 1.6], "900 K": [1.6, 1.6, 1.6, 1.7]}, "highest_power_factor_over_relaxation_time_1e10_W_per_m_K2_s": {"300 K": 7.0, "600 K": 19, "900 K": 34}, "doping_at_that_power_factor_per_cm3": {"300 K": 2e+20, "600 K": 4e+20, "900 K": 1e+21}, "seebeck_coefficient_at_that_power_factor_microvolt_per_K": {"300 K": 133, "600 K": 136, "900 K": 132}, "gap_of_these_bands_eV": 3.0}, "ground_state": {"method": "r²SCAN+rVV10", "program": "dft", "energy_above_hull_meV_per_atom": 24, "magnetic_order": "none"}, "notes_on_the_results": {"notes": ["The bands are r²SCAN's, corrected by a fit to HSE06's own levels at 36 k-points. Near the edges the fit misses a point that is left out of it by about 2 meV, on average.", "The bands have a gap of 3.00 eV, against a gap of 2.59 eV in r²SCAN with spin–orbit coupling.", "Within 0.3 eV of their top, the valence bands have maxima at Γ (one valley, shared by 2 bands).", "The sums count the calculated bands' states within 1.2 eV of the band edges, with BoltzTraP2's limit on the Fermi function's argument (fd._FD_XMAX) set to 60. For the second set, our script finds the mean squared velocity at each energy in bins of 0.005 meV, on up to eight randomly shifted k-meshes.", "BoltzTraP2 interpolated the bands from 308 k-points that symmetry leaves distinct, and misses further points near the edges by about 1 meV. The crystal's lattice planes lie up to 8.2 Å apart, so each k-point near a band edge was put on a line of 12 across the zone, at right angles to those planes. As a check, the sums were repeated with lines of half as many, and with a Fourier series that is smoother from one line to the next, each time with other random shifts. That changes the given tables of Seebeck coefficients and conductivities by 5% or less, with a coefficient's size taken as at least 86 μV/K and at most 500. Any that it changes by over 5%, or doesn't give, is null, as is an axis's coefficient wherever its conductivity is. So is any mass or power factor that rests on one, or itself changes by over 10%, or whose best doping isn't settled."]}, "run_times": {"this_property": ["r²SCAN single point, 2 runs (16 atoms): 19 s (36 k-points) and 34 s (96 k-points) on 4 vCPUs (AMD EPYC).", "r²SCAN single point with band energies (16 atoms, 36 k-points, bands at 72 k-points): 19 s on 16 vCPUs (AMD EPYC).", "r²SCAN single point with band energies (16 atoms, 36 k-points, bands at 5 k-points): 22 s on 4 vCPUs (AMD EPYC).", "r²SCAN+SOC single point with band energies, 5 runs (16 atoms, 36 k-points): from 34 s (bands at 6 k-points) to 1.9 min (bands at 61 k-points) on 16 vCPUs (Intel Xeon), summing to 5.3 min.", "Gaussian-process model of a hybrid's correction to the bands, 3 runs: 1 to 2 s each on 4 vCPUs (AMD EPYC), summing to 4 s.", "HSE06+SOC single point with band energies, 5 runs (16 atoms, 12 k-points, bands at 6 k-points, light settings): 2.4 to 4.1 min each on 32 vCPUs (Intel Xeon), summing to 16 min.", "r²SCAN+SOC single point with band energies, 3 runs (16 atoms, 36 k-points): from 78 s (bands at 72 k-points) to 3.0 min (bands at 71 k-points) on 16 vCPUs (Intel Xeon), summing to 7.1 min.", "BoltzTraP2, band interpolation and Boltzmann transport, 3 runs (16 atoms, 20 bands): from 25 s to 43 s (both of those: 308 irreducible k-points) on 4 vCPUs (AMD EPYC), summing to 99 s.", "BoltzTraP2, band interpolation and search for valleys (16 atoms, 20 bands, 100 irreducible k-points): 8 s on 4 vCPUs (AMD EPYC).", "Together these used 12 vCPU-hours."]}}